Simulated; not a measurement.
{"what": "Modifying a surface, as before an etch: added HF, on α-cristobalite SiO₂(101) with 4.9 single silanols per nm²", "coverage": "4 HF molecules in the cell, which is 2.5 per nm², or 1 for each (1×1) cell of the unreconstructed face", "series": "The coverage changes, through 1, 2, 4, 6 and 8 in the cell.", "method": "Plane-wave PAW DFT in our DFT code, with a smooth cutoff centred on 570 eV, a Γ-centred 2×2 mesh, a dipole correction, and Gaussian smearing of 0.02 eV, extrapolated to zero. Slabs and gases were relaxed in r²SCAN+rVV10. RPBE, rev-vdW-DF2 and HSE06 are single points on the r²SCAN+rVV10 structures and lattice, and of those only rev-vdW-DF2 has dispersion. The cell keeps the untreated lattice, so a modified layer can be strained. Energies have no zero-point, thermal or spin–orbit terms, and none is a barrier. Each slab's energy had a search for lower electronic states, spin-polarised ones included (a lighter one in HSE06). Each gas is the lowest of a few shapes, in each functional's own lowest spin, which needn't be the measured ground state.", "starting_surface": "H₁₆O₆₄Si₃₂, over 163.2 Å². The slab was cut from the bulk crystal, with two sheets of tetrahedra. Its lowest layers are held at the bulk's places, and their cut bonds are capped with H. Its top was annealed with the learned potential PET-MAD-S 1.6, and r²SCAN+rVV10 then chose among several forms.", "search": "Basin hopping with short anneals, on the learned potentials PET-MAD-XS and PET-MAD-S (1.6), which have no spin, tried 8,199 structures, with the added atoms on the surface, in its bonds and beneath it. The lowest structures with other added elements were also tried here, first on a learned potential. The surface's own atoms could move, but none was added or lost. A structure didn't count if a molecule had come off (but for a hydride that hydrogen bonds hold), if two like added atoms had bonded, if one lay among the held atoms, or if it stood over 6 Å above the starting top. DFT calculated 16 of them and relaxed 12, with PET-MAD-S choosing the optimiser's steps. The lowest in this cell needn't be the real surface's form, nor one that it can reach.", "known_errors": "This surface's values haven't been checked against measurements. On elemental metals, r²SCAN+rVV10 overbound 14 measured adatoms by a mean 12% of their bonds (0.41 eV), and RPBE erred by 5%. Against nine measured enthalpies of reactions among main-group gases, the bare electronic energies were off by a mean 2% (0.16 eV) in r²SCAN+rVV10, 8% in RPBE, 5% in rev-vdW-DF2 and 2% in HSE06. Against four of tungsten's fluorides, which also lack spin–orbit coupling, r²SCAN+rVV10 overbound by a mean 7% (0.9 eV). Removal energies haven't been checked against measurements, and aren't etch rates. They can jump by several eV between coverages, with how well the hole heals. Of about 1,600 whose remaining atoms another calculation also reached, a fifth were over 10% lower with the rest in its lowest known form. RPBE's removal energies can be far below the others'. In one test each on Si, TiN and HfO₂, relaxing the slabs in RPBE at its own volume raised them by 1, 5 and 19% (up to 0.65 eV), which closed under a fifth of that difference. A second search, twice as hard and from another seed, ended over 0.05 eV a cell above or below the first in 3 of 78 plain overlayers, and in 33 of 76 rebuilt layers. Those 33 differed by a median 3% of the mean reaction energy (0.04 eV), and four by over 10%. On the same structures and one k-point, VASP differed from our DFT code by a mean 0.7% in both 173 reaction energies (0.01 eV) and 100 removal energies (0.03 eV).", "lowest_structure_in_r²SCAN+rVV10": "The added atoms lie on the surface, and break none of its back bonds. Still whole: 0 of the 4 HF. Formed, and still on the surface: 4 H₂O.", "reaction_energies_eV (negative is downhill)": [{"reaction": "HF(g) → HF(surface, split or whole)", "mean_from_the_starting_surface": {"r²SCAN+rVV10": -1.08, "RPBE": -0.78, "rev-vdW-DF2": -0.99, "HSE06": -0.96}, "methods_on_its_sign": "they agree", "mean_from_2_to_4_in_the_cell": {"r²SCAN+rVV10": -1.11, "RPBE": -0.76, "rev-vdW-DF2": -1.02, "HSE06": -0.96}}], "taking_off_an_atom": {"about": "The energy to take one atom of the surface into the gas, alone or with ligands from within 5 Å. PET-MAD-S ranked up to 12 unlike atoms that have enough within that reach, mostly with only their own and the nearest others, and DFT relaxed what the easiest of those left behind. That had no further search, so each value is an upper bound on its reaction's energy in this cell. A lone atom was taken from a modified site. Bonds and moves are net changes, since a like atom can drop into the hole. Only these products were tried.", "from_this_surface": [{"leaves_as": "H₂O(g)", "its_unpaired_electrons_in_r²SCAN+rVV10": 0, "energy_eV": {"r²SCAN+rVV10": 0.84, "RPBE": 0.43, "rev-vdW-DF2": 0.78, "HSE06": 0.67}, "methods_on_the_sign": "they agree", "its_ligands": "It had 2 of its 2 ligands already.", "atoms_tried": 4, "largest_move_of_the_rest_Å": 0.3}]}, "the_modified_layer": {"about": "All in r²SCAN+rVV10, as means over each group. For the surface's own atoms, two numbers are the values before and after the modification. Bonds are judged by distance. A back bond joins two of the starting surface's atoms, other than H and terminal groups, and counts as broken once it's 25% longer or another atom has gone into it. ICOHP (more negative for a stronger covalent bond, and not a bond energy) and the bond order ICOBI come from our DFT code's own, still provisional projection, and compare only between bonds of the same elements. Bader's charges are left out where their basins are in doubt. Löwdin's depend on the projection, and show only trends.", "added_atoms": [{"atoms": "4 F, bonded to 1 Si", "height_over_those_Å": 1.47, "Bader_charge_e": -0.87, "Löwdin_charge_e": -0.48, "F–Si": {"length_Å": 1.581, "ICOHP_eV": -8.95, "ICOBI": 0.65}}, {"atoms": "4 H, bonded to 1 O", "height_over_those_Å": -0.36, "Bader_charge_e": 0.63, "Löwdin_charge_e": 0.42, "H–O": {"length_Å": 0.973, "ICOHP_eV": -9.36, "ICOBI": 0.76}}], "lowest_and_highest_added_atom_over_the_starting_top_Å": [-0.07, 0.45], "mean_distance_to_the_nearest_like_added_atom_Å": {"H": 4.89, "F": 4.89}, "the_surface's_atoms": [{"atoms": "4 O, bonded to 1 H of the added atoms", "rise_Å": 0.98, "Bader_charge_e": [-1.45, -1.2], "change_of_Löwdin_charge_e": 0.08}, {"atoms": "4 Si, bonded to 1 F of the added atoms", "rise_Å": 0.04, "Bader_charge_e": [3.35, 3.37], "change_of_Löwdin_charge_e": 0.08, "back_bonds_an_atom": {"before": 3.0, "kept": 3.0}, "kept_back_bonds": {"to": "O", "length_Å": [1.619, 1.606], "ICOHP_eV": [-8.97, -9.18], "ICOBI": [0.751, 0.773]}}], "broken_back_bonds_in_the_cell": 0, "held_by_hydrogen_bonds_alone": {"H₂O": 4}}, "levels_eV": {"about": "The edges are the highest filled and lowest empty levels on the mesh, from the vacuum over the top face. The whole slab's are often states of its untreated back. They are a thin slab's, which may be surface states, and aren't the bulk's ionisation energy or electron affinity.", "edges": {"r²SCAN+rVV10": {"before": {"whole_slab": [-8.3, -1.58]}, "after": {"whole_slab": [-8.39, -1.87]}}, "HSE06": {"before": {"whole_slab": [-9.16, -1.4]}, "after": {"whole_slab": [-9.38, -1.63]}}}, "rise_of_the_vacuum_level_over_the_held_atoms'_potential": {"r²SCAN+rVV10": 0.53, "RPBE": 0.51, "rev-vdW-DF2": 0.51, "HSE06": 0.55}}, "other_structures": {"others_that_r²SCAN+rVV10_relaxed_to_within_0.01_to_0.2_eV_a_cell": 5, "some_with_other_sites_or_bonds (which needn't be the next lowest)": [{"r²SCAN+rVV10_energy_above_this_one_eV_a_cell": 0.67, "added_atoms": "4 F bonded to 1 Si; 4 H bonded to 1 O. Broken bonds of the surface's own: 1."}]}, "structure": {"about": "Relaxed in r²SCAN+rVV10, in Cartesian Å, and without its 56 deepest atoms.", "cell": [[12.857, 0.0, 0.0], [-2.052, 12.692, 0.0], [0.0, 0.0, 28.0]], "added": ["H 2.78 9.80 10.77", "H 1.11 0.28 10.77", "H 10.24 3.45 10.77", "H 6.51 6.63 10.77", "F 3.36 2.26 10.25", "F 5.03 11.78 10.25", "F 8.76 8.60 10.25", "F -0.37 5.43 10.25"], "others": ["H 7.89 7.05 11.27", "H 11.61 3.88 11.27", "H 4.16 10.22 11.26", "H 2.48 0.71 11.26", "O 3.61 9.44 11.13", "O 11.07 3.09 11.13", "O 7.34 6.27 11.13", "O -0.11 12.61 11.13", "H 0.80 11.54 10.34", "H 11.99 2.02 10.34", "H 4.53 8.36 10.34", "H 8.26 5.19 10.34", "O 1.44 10.90 9.91", "O 12.62 1.38 9.91", "O 5.17 7.73 9.91", "O 8.90 4.55 9.91", "O 8.58 0.56 8.83", "O 4.86 3.74 8.83", "O 10.26 10.08 8.83", "O 1.13 6.91 8.83", "Si 5.23 12.32 8.78", "Si 8.95 9.15 8.78", "Si -0.18 5.98 8.78", "Si 3.55 2.80 8.78", "O 2.24 3.63 8.38", "O 5.96 0.46 8.38", "O 11.37 6.80 8.38", "O 7.64 9.98 8.38", "Si 1.35 10.51 8.35", "Si 12.53 0.99 8.35", "Si 5.07 7.33 8.35", "Si 8.80 4.16 8.35", "O -1.45 12.37 8.16", "O 2.28 9.20 8.16", "O 9.73 2.85 8.16", "O 6.01 6.03 8.16", "O 11.03 0.61 7.85", "O 7.30 3.78 7.85", "O 3.58 6.96 7.85", "O -0.15 10.13 7.85", "Si 9.57 1.29 7.79", "Si -1.61 10.81 7.79", "Si 2.12 7.64 7.79", "Si 5.85 4.47 7.79", "O 3.70 1.57 7.77", "O 9.11 7.91 7.77", "O -0.02 4.74 7.77", "O 5.38 11.08 7.77", "O 1.92 11.66 7.37", "O 0.25 2.15 7.37", "O 5.65 8.49 7.37", "O 9.38 5.32 7.37", "Si 4.73 0.39 7.34", "Si 6.40 9.91 7.34", "Si 10.13 6.74 7.34", "Si 1.00 3.56 7.34"]}, "beyond_DFT": {"method": "The RPA is exact exchange and the random-phase approximation's correlation on PBEsol's orbitals, in our DFT code, as single points without spin on the r²SCAN+rVV10 structures, and rSE adds renormalised single excitations. The slabs have one shifted k-point, or 2×2 where that needed a large correction, and 10 Å or more of vacuum, and the response a cutoff of 200 eV, with our DFT code's own corrections for the mesh and that cutoff. A 2×2 mesh moved three such energies by at most 2%, and six with large corrections by 1 to 22% (about 0.02 eV at most). 400 eV moved three on Si(100) by about 1%. These values haven't been checked against measurements.", "k_mesh": "1×1", "reaction": "HF(g) → HF(surface, split or whole)", "mean_from_the_starting_surface_eV": {"RPA": -0.95, "RPA+rSE": -1.05}}, "run_times": ["r²SCAN+rVV10 relaxation of the starting surface in our DFT code, with other functionals' single points (112 atoms): 327 s on 16 vCPUs (AMD EPYC).", "r²SCAN+rVV10 relaxations of a gas in our DFT code, with other functionals' single points, 2 runs (2 to 3 atoms): 800 to 1,851 s each on 8 vCPUs (AMD EPYC).", "r²SCAN+rVV10 relaxations with the treatment undone, in our DFT code (112 atoms): 93 s on 16 vCPUs (AMD EPYC).", "HSE06 single points in our DFT code, from r²SCAN+rVV10's states (112 atoms): 36 s on one H100.", "basin hopping on the learned potentials PET-MAD-XS and PET-MAD-S (1.6), 2 runs (120 atoms): 2,879 to 3,003 s each on 16 vCPUs (AMD EPYC).", "r²SCAN+rVV10 relaxations of a coverage's candidates in our DFT code, with other functionals' single points (120 atoms): 2,212 s on 16 vCPUs (AMD EPYC).", "relaxations with a learned potential, and not DFT (120 atoms): 2 s on one shared H100.", "r²SCAN+rVV10 relaxations of the surfaces that products leave behind, in our DFT code, with other functionals' single points (117 atoms): 385 s on 16 vCPUs (AMD EPYC).", "HSE06 single points in our DFT code, from r²SCAN+rVV10's states (120 atoms): 56 s on one H200.", "the RPA on PBEsol's orbitals, in our DFT code, 3 runs (2 to 120 atoms): 10 to 69 s each on one H200."]}